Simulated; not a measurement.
{"material": "amorphous Al₅₂Si₃₅Hf₁₃ oxide", "nominal_atomic_percent": {"Al": 18.98, "Hf": 4.74, "O": 63.5, "Si": 12.77}, "how_its_cells_were_made": "The learned potential PET-MAD-S 1.6 cooled 6 melts of about 100 atoms (starting temperature 3700 to 4200 K) at 81 to 92 K/ps, with its pressure corrected to DFT's, to 45% of their starting temperature, and then to 300 K in a few ps. VASP, in r²SCAN+rVV10 without spin, then relaxed each glass's atoms and volume at 0 K. Springs kept the hot anions from pairing. So fast a quench leaves more disorder than a real glass has, and the composition may really crystallise or unmix.", "cells": 6, "density": {"method": "The volume that VASP's r²SCAN+rVV10 gave after the learned potential's quench.", "known_error": "It was 4% from the measured density (root mean square) in 45 oxide glasses and dense films.", "g_per_cm3": 3.71}, "thermal_conductivity": {"method": "Calculated by the harmonic theory of Allen and Feldman, in r²SCAN+rVV10 without spin, by our plane-wave PAW DFT code. That relaxed each cell's atoms again at its volume, to 0.003 eV/Å, and found its force constants by perturbation theory, at 500 eV and Γ. They were interpolated to 4×4×4 wavevectors, with the long-ranged forces of the Born charges. A mode's diffusivity sums its couplings to the others by the heat flux, and we gave that sum's delta function a Gaussian's standard deviation of 1.4 to 1.5 meV, which is four spacings of the lower half of the modes. The modes have Bose–Einstein statistics, and the structure is frozen at every temperature. Anharmonicity, the long free paths of sound waves, any electrons' heat and a film's interfaces are left out.", "known_error": "It usually reads low, and it failed its check on films. For about 55 bulk oxide glasses at room temperature, it gave a median 0.8 of the measured value, and 0.65 to 1.1 for eight in ten. About a quarter of those were measured as diffusivities, which we multiplied by our own heat capacities. For 19 oxide and nitride films the median was 0.8 too, but that range was 0.5 to 1.6, and it predicted the changes between one laboratory's films no better than assuming none. In–Zn and In–Ga–Zn oxides read 0.45 to 0.75, and no oxide of Hf or Zr could be checked. Other temperatures are nearly unchecked, and the cold values can be much lower still, as Si₃N₄'s was at 100 K.", "numerical_tests": "In tests on three to fourteen oxide cells each, other k-points, a higher cutoff or HSE06 moved the value at 300 K by under 2%. Twice the atoms moved Al₂O₃'s by 2%, and SiO₂'s by −1 ± 8%. VASP's force constants, with our own sum, agreed within 3% in two cells.", "cautions": ["Some of these results are doubtful; see the notes after them."], "at_300_k_w_per_m_k": 0.957, "its_standard_error_over_the_cells": 0.02, "by_cell_at_300_k_w_per_m_k": {"1": 1.04, "2": 0.888, "3": 1.01, "4": 0.904, "5": 0.953, "6": 0.945}, "thermal_diffusivity_at_300_k_mm2_per_s": 0.444, "by_temperature_w_per_m_k": {"100 K": 0.417, "150 K": 0.616, "200 K": 0.765, "250 K": 0.875, "300 K": 0.957, "400 K": 1.07, "500 K": 1.13, "600 K": 1.17}, "notes_on_the_results": {"cautions": ["In cell 5, some interpolated modes away from Γ are imaginary, and are left out."]}}, "minimum_thermal_conductivity": {"method": "Cahill and Pohl's formula, for comparison, with the speeds of sound from Voigt's averages of VASP's r²SCAN+rVV10 elastic constants. For those a learned potential proposed how the ions follow a strain.", "known_error": "For about 75 oxides and nitrides, the value at 300 K was a median 1.0 times the measured one, and 0.7 to 1.6 for eight in ten. Such cells' Young's moduli average about a fifth under the measured ones, so the speeds are probably a tenth low.", "longitudinal_and_transverse_speeds_km_per_s": [6.09, 3.39], "at_300_k_w_per_m_k": 1.1, "at_high_temperature_w_per_m_k": 1.3}, "thermodynamics": {"method": "Our harmonic sums over the same r²SCAN+rVV10 modes of our DFT code, at constant volume.", "known_error": "They weren't checked against measurements. They leave out anharmonicity, expansion, the glass transition and the configurational entropy.", "heat_capacity_j_per_g_k": {"100 K": 0.197, "150 K": 0.32, "200 K": 0.425, "250 K": 0.511, "300 K": 0.581, "400 K": 0.682, "500 K": 0.745, "600 K": 0.787}, "vibrational_entropy_at_300_k_j_per_k_and_mole_of_atoms": 14.7, "zero_point_energy_mev_per_atom": 92.7}, "vibrations": {"method": "Our sums over the same harmonic r²SCAN+rVV10 modes and Allen–Feldman diffusivities of our DFT code, with the cells pooled. A participation ratio is 1 where all atoms share a mode's energy equally.", "known_error": "They weren't checked against measurements. In four cells of various glasses, VASP's wavenumbers agreed within about 5 cm⁻¹ (root mean square). So small a cell describes the lowest band poorly, and overstates a localised mode's participation ratio.", "columns": ["per cent of the modes", "their mean diffusivity in mm²/s", "per cent of the conductivity at 300 K", "their mean participation ratio at Γ", "per cent of the infrared intensity at Γ, by the Born charges of every cell"], "by_wavenumber_per_cm": {"0 to 100": [5.0, 0.76, 13.2, 0.2, 0.5], "100 to 200": [12.6, 0.565, 23.9, 0.39, 1.9], "200 to 300": [13.5, 0.508, 21.5, 0.46, 3.6], "300 to 400": [13.5, 0.427, 16.2, 0.46, 7.3], "400 to 500": [11.4, 0.361, 10.0, 0.43, 10.5], "500 to 600": [9.8, 0.318, 6.4, 0.36, 11.2], "600 to 700": [8.4, 0.28, 3.9, 0.31, 11.2], "700 to 800": [7.4, 0.234, 2.3, 0.25, 12.9], "800 to 900": [5.7, 0.209, 1.2, 0.16, 11.4], "900 to 1000": [5.1, 0.147, 0.6, 0.11, 10.8], "1000 to 1100": [4.4, 0.176, 0.5, 0.1, 10.2], "1100 to 1200": [2.7, 0.188, 0.2, 0.07, 7.1], "1200 to 1300": [0.5, 0.126, 0.0, 0.03, 1.1], "1300 to 1400": [0.1, 0.032, 0.0, 0.02, 0.1]}}, "dielectric_response": {"method": "Perturbation theory in r²SCAN+rVV10 by our DFT code, on a shifted 2×2×2 mesh, with the ions' part from the harmonic modes at Γ. One soft mode can dominate that part in a cell, so these are medians over every cell.", "known_error": "These weren't themselves checked against measurements. In 356 oxide cells both constants were a median 2% above those of a method in VASP, whose static constant erred by about 25% against measured oxides. That one was 1.6 to 1.8 times too high for five of nine films with much La or Zr, and only 0.4 to 0.6 of the four highest measured constants, those of Nb₂O₅, SrTa₂O₆, LaLuO₃ and a bismuth borate.", "electronic_dielectric_constant": 2.73, "static_dielectric_constant": 7.92, "mean_born_charges_e": {"Al": 2.8, "Hf": 4.34, "O": -1.82, "Si": 3.25}}, "run_times": ["r²SCAN+rVV10 relaxation, perturbation theory with a field and Allen–Feldman sums in our DFT code, 6 runs (96 to 104 atoms): 388 to 458 s each on 16 vCPUs (AMD EPYC)."]}